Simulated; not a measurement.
{"formula": "NbNiRhIr", "space_group": "Pmmm", "property": "optical response and colour of a metal", "method": {"name": "r²SCAN", "program": "dft", "known_error": "In our tests on 21 metals, its reflectance near 633 nm missed the measured one by 4 percentage points in the median, but by 19 to 28 in copper, TiN and AuAl₂, and in an earlier test by 38 in VN."}, "notes": ["The spectrum is that of independent particles, without local fields or spin–orbit coupling. The free electrons' damping isn't calculated, but taken as 0.1 eV. The transitions between bands are smeared by 0.1 eV, and their lifetimes, which would smooth peaks and dips, are left out.", "A reflectance is a flat surface's at normal incidence, and the colour is that of its mirror reflection in daylight. They and ε are means over polarisations. The film is free-standing and has that mean ε, and the sunlight is AM1.5G. The sphere is far smaller than the wavelength, and a value for a range is a mean over photon energy.", "These are the figures of the magnetic order that is given, and can change much with that order. The plasma energy and colour can be far off if the moments are false.", "The lowest plasmon is taken as the first energy at which ε₁ rises through zero with an ε₂ under 2, or under 5 if that zero is sharp. The strongest peak of energy loss can lie far higher. Over 8 eV ε₁ often grazes zero, so the plasmon can be many eV wide, and another zero could have counted. Its energy hasn't been tested against measurement.", "The remaining notes are on the crystal's structure and ground state.", "r²SCAN can give a metal moments that are too large, or that the real one lacks, and can choose the wrong order."], "values": {"unscreened_plasma_energy_of_free_electrons_eV": 4.32, "least_unscreened_plasma_energy_over_polarisations_eV": 3.88, "polarisation_of_plasmon_and_onset": "along b", "lowest_plasmon_eV": 9.26, "interband_onset_eV": null, "reflectance_percent": {"450 nm": 64, "550 nm": 65, "633 nm": 64, "650 nm": 64}, "permittivity_at_633_nm": {"ε1": 13, "ε2": 49}, "interband_ε2": {"0.5 eV": 23, "0.75 eV": 30, "1 eV": 31, "1.25 eV": 38, "1.5 eV": 44, "2 eV": 48, "3 eV": 33, "5 eV": 8.4}, "colour_CIELAB": {"L*": 84, "a*": -1, "b*": 1, "C*": 1}, "sunlight_absorbed_by_an_opaque_piece_percent": 37, "daylight_through_a_10_nm_film_percent": 8, "width_of_hyperbolic_range_eV": 0.0, "absorption_of_a_small_sphere_in_water_um2_per_um3": {"400 to 700 nm": 6.5, "700 to 1350 nm": 2.2}, "mean_interband_ε2_from_800_to_2500_nm": 34}, "structure": {"cell": {"a": 3.7, "b": 3.881, "c": 3.876}, "sites": [["Nb", "1a", 0, 0, 0], ["Ni", "1g", 0, 0.5, 0.5], ["Rh", "1f", 0.5, 0.5, 0], ["Ir", "1d", 0.5, 0, 0.5]], "relaxed_in": "r²SCAN", "starting_structure": "a calculated one from the Alexandria database"}, "ground_state": {"method": "r²SCAN", "program": "dft", "energy_above_hull_meV_per_atom": 27, "magnetic_order": "ferromagnetic"}, "notes_on_the_results": {"notes": ["The free electrons' plasma energy is 4.32 eV (3.9 along a, 4.6 along b and 4.4 along c). The plasmon is given for light polarised along b, where the crystal conducts best. That polarisation's ε₁ first rises through zero at 0.63 eV, but with an ε₂ of 42 that is too damped to count as a plasmon. The lowest zero that is sharp, or has little loss, is the plasmon at 9.26 eV.", "Up to 8 eV, the mean ε₂ of the transitions between bands has a local peak of 50 at 1.8 eV. For light polarised along b, the ε₂ of the transitions between bands is already over 1 at 0.3 eV, the lowest energy that is looked at, so no onset is given. A clear window, in which it stays under 1 just above the plasmon, is looked for only where the plasmon lies under 5 eV.", "At 633 nm, depending on the polarisation, it reflects 65% along a, 62% along b and 66% along c, a contrast of 4 points.", "The absorption of a small sphere of it in water has no strong, clear peak between 0.5 and 5 eV, but rises to 43 μm² per μm³ by 5 eV. The sphere's plasmon needs ε₁ near −3.5 and a small ε₂.", "From 2.26 eV to 2.90 eV, ε₁ is negative for one polarisation and positive for another, and that is the widest of several such stretches. But to count as hyperbolic it has to be larger in size than ε₂ in both, and no such range is 0.05 eV wide. Within that stretch it comes nearest at 2.48 eV, where ε is −8.7 + 47i along a, 6.0 + 35i along b and −5.0 + 38i along c."]}, "run_times": {"this_property": ["r²SCAN single point with independent-particle optics (4 atoms, 4,050 k-points, 2,025-point k-mesh for the optics, 72 bands, k·p interpolation between the k-points, spin-polarised): 75 s on 16 vCPUs (AMD EPYC)."]}}